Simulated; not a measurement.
{"title": "On ScF₃(100) at its fivefold site, BBr₃ hands one Br to one Sc atom, and leaves with one of the surface's halogen atoms", "sort": "barrier of a ligand exchange", "process": "A model of a step in thermal atomic layer etching. Materials and reagents are varied systematically, so this pair needn't be a known or workable etch.", "equation": "F* + BBr₃ → Br* + BFBr₂", "notation": "A star marks what is bound to the surface. Each gas is the one written molecule, though some would condense or form dimers, as those of Al and Ga do strongly.", "surface": "ScF₃(100) at its fivefold site. The reacting atom is one of the top Sc atoms, chosen for its low coordination. It starts with 5 F as neighbours, of which no F is terminal. Only paths that hand the ligand to that atom were searched.", "series": [{"series": "On fluorides and fluorinated surfaces, BBr₃ hands one Br to a metal atom, and leaves with one of the surface's halogen atoms", "what_changes": "the surface", "here": "ScF₃(100) at its fivefold site"}, {"series": "On ScF₃(100) at its fivefold site, a reagent hands one Br to one Sc atom, and leaves with one of the surface's halogen atoms", "what_changes": "the reagent", "here": "BBr₃"}, {"series": "On ScF₃(100) at its fivefold site, BL₃ hands one L to one Sc atom, and leaves with one of the surface's halogen atoms", "what_changes": "the ligand L", "here": "Br"}], "method": {"slab": "The slab was cut from the crystal, at r²SCAN+rVV10's lattice, as a stoichiometric and nonpolar one whose ending the learned potential PET-MAD chose. Both its sides were relaxed in r²SCAN+rVV10 before its lowest atoms were held. For this record DFT relaxed all but the 35 held atoms of the slab's 120 (Sc₃₀F₉₀), in a periodic cell of 12.72 by 12.72 Å at 90° (1.62 nm²) that is 27.5 Å high.", "dft": "Plane-wave PAW DFT, with a cutoff of 570 eV (around which the plane waves fade out), the Γ point alone, Gaussian smearing of 0.02 eV and a dipole correction. Each gas is one molecule in a box, at the same cutoff. Structures were converged on r²SCAN+rVV10's own forces, to 0.03 eV/Å unless a doubt says otherwise, by our optimiser, in which a learned potential only chooses the next point. Each energy is then a single point with a search for lower electronic states, magnetic ones included. The values in HSE06-D3(BJ), rev-vdW-DF2, RPBE and ωB97M-V are such single points on r²SCAN+rVV10's structures, and not those methods' own minima or saddles. RPBE has no dispersion term, so can put a state that dispersion binds, as it does a large adsorbed molecule, far too high.", "search": "Paths were searched with the potential PET-MAD (PET-MAD-S 1.6, learned from r²SCAN without spin), with D3(BJ) added. From 48 choices of reacting atoms it relaxed 209 poses with the bonds half made, tried to climb from 39 of them to saddles, and drove the bonds from 20 other starts, and found 30 paths, repeats included. The choices were of these sorts: B goes to a bridging F of the same Sc atom; B goes to a terminal F that isn't bonded to that Sc atom. 3 of the lowest paths were then tried in DFT. The record gives one that runs downhill from the gas if there is one, and otherwise the lowest, preferring those without side reactions. Each saddle has a negative curvature in DFT, and was followed down on both sides. A lower path, or another reaction altogether, may exist. Where a path's products lie above its saddle, it was ranked mostly by their energy in the potential. The chosen path began with the reagent's centre already on the anion, so DFT also sought the way there, by drawing that bond apart. The potential also searched for deeper bound states, from about 30 starts in which the ligand had already passed.", "zero_point_terms": "They are harmonic, from the vibrations of 12 atoms at and around the reacting bonds, with all the others held.", "warnings": "The optimiser's points go through the program's interface for dynamics, which can warn of a trajectory's energy whenever the search jumps to an unrelated structure. A real change of electronic state at a given structure shows against its single point, and is then listed as a doubt."}, "known_errors": ["This sort missed our check against the temperatures at which chlorosilanes begin to exchange Cl for F on fluoride powders, which tests only an order. Over 14 cases, the path's highest point over the free reagent in r²SCAN+rVV10 put 16 of 22 like pairs (73%) in the measured order, where the mark was 75% and chance gives 50%. No other reagent or sort of surface was tested. Si(CH₃)₄, which doesn't react, lay above SiCl₄ on 5 of the 5 fluorides that have both values, where the mark was 5 of 6. No single step's measured barrier was found.", "A search with twice the effort and another seed led DFT to a highest saddle or a product over 0.1 eV lower in 8 of 28 repeated cases (by up to 1.19 eV), and to another sort of outcome in 3. On bare oxides alone, it found a lower one in 4 of 7. A finer k-mesh changed 14 cases' energies by 0.003 eV on average (0.4% of their mean size), and by at most 0.01.", "Molecules and crystals passed our check of the changes between like cases, against measured or tabulated enthalpies, which include the vibrations that these energies lack. r²SCAN+rVV10's mean errors, with their shares of the enthalpies' mean size, were 0.17 eV (5%) for 19 sublimations of halides, 0.10 eV (9%) for 13 gaseous dimers and adducts, 0.31 eV (33%) for 9 gas reactions that each exchange two to four F for Cl (half of it from InF₃ alone) and 0.33 eV (35%) for 4 reactions that form gaseous acetylacetonates. In the first two groups its values mostly lie above the enthalpies. On r²SCAN+rVV10's structures the four shares were 4, 8, 50 and 52% in HSE06-D3(BJ); 11, 10, 39 and 46% in rev-vdW-DF2; 43, 42, 41 and 53% in RPBE; 4, 5, 35 and 24% in ωB97M-V.", "Energies are electronic ones, extrapolated to no smearing, with no zero-point, thermal or entropy terms and no spin–orbit coupling. They hold for this slab and coverage, and the slab's size wasn't varied for this case."], "doubts": ["Some of these results are doubtful; see the notes after them."], "reacting_bonds": {"site_and_mechanism": "B goes to a terminal F that isn't bonded to that Sc atom", "bonds_to_form": ["Br123–Sc23", "B121–F115"], "bonds_to_break": ["B121–Br123"]}, "outcome": "One saddle was found on the path. This path's largest rise is from the path's end to the products apart. Off this path, a larger rise is the leaving molecule's desorption (with any later settling of the surface), after the exchange, from the most strongly bound state that a separate search found.", "values": [{"quantity": "barrier, for a later part of the step", "definition": "The energy of the saddle less that of the adsorbed complex. The path itself starts 0.05 eV above the latter, and no barrier between those two was calculated.", "eV": {"r²SCAN+rVV10": 0.26, "HSE06-D3(BJ)": 0.33, "rev-vdW-DF2": 0.27, "RPBE": 0.28, "ωB97M-V": 0.28}, "agreement": "The slab's 4 methods with dispersion span 0.07 eV, or 27% of r²SCAN+rVV10's value.", "zero_point_term_to_add_eV": {"r²SCAN+rVV10": 0.0}}, {"quantity": "saddle's energy from the gas, for a later part of the step", "definition": "The energy of the saddle less that of the reactants apart. It's negative where the saddle lies below the gas's level.", "eV": {"r²SCAN+rVV10": -1.23, "HSE06-D3(BJ)": -1.14, "rev-vdW-DF2": -0.88, "RPBE": 0.12, "ωB97M-V": -1.24}, "agreement": "The slab's 4 methods with dispersion agree on the sign, and span 0.36 eV, or 29% of r²SCAN+rVV10's value. RPBE, without dispersion, has the opposite sign to r²SCAN+rVV10.", "zero_point_term_to_add_eV": {"r²SCAN+rVV10": 0.02}}, {"quantity": "reverse barrier, for a part of the step", "definition": "The energy of the saddle less that of the path's end.", "eV": {"r²SCAN+rVV10": 0.95, "HSE06-D3(BJ)": 0.96, "rev-vdW-DF2": 0.81, "RPBE": 0.79, "ωB97M-V": 1.01}, "agreement": "The slab's 4 methods with dispersion span 0.20 eV, or 21% of r²SCAN+rVV10's value.", "zero_point_term_to_add_eV": {"r²SCAN+rVV10": -0.03}}, {"quantity": "largest rise", "definition": "Each method's own largest rise from one state to a later one, between the reactants and the products, among the path's states that it calculated. In r²SCAN+rVV10 it's from the path's end to the products apart.", "eV": {"r²SCAN+rVV10": 1.45, "HSE06-D3(BJ)": 1.42, "rev-vdW-DF2": 1.12, "RPBE": 0.33, "ωB97M-V": 1.46}, "agreement": "The slab's 4 methods with dispersion span 0.34 eV, or 23% of r²SCAN+rVV10's value.", "zero_point_term_to_add_eV": {"r²SCAN+rVV10": -0.03}}, {"quantity": "adsorption energy", "definition": "The energy of the adsorbed complex less that of the reactants apart. It's negative where the gas binds. That state is a chemically bound adduct, with B121–F112 formed. Only places near the reacting sites were searched.", "eV": {"r²SCAN+rVV10": -1.49, "HSE06-D3(BJ)": -1.47, "rev-vdW-DF2": -1.15, "RPBE": -0.16, "ωB97M-V": -1.52}, "agreement": "The slab's 4 methods with dispersion agree on the sign, and span 0.37 eV, or 25% of r²SCAN+rVV10's value. RPBE, without dispersion, has the same sign as r²SCAN+rVV10.", "zero_point_term_to_add_eV": {"r²SCAN+rVV10": 0.02}}, {"quantity": "reaction energy", "definition": "The energy of the products apart less that of the reactants apart. It's negative where the step releases energy. The surface after was relaxed from this path's end, and may not be in its lowest form.", "eV": {"r²SCAN+rVV10": -0.73, "HSE06-D3(BJ)": -0.68, "rev-vdW-DF2": -0.56, "RPBE": -0.33, "ωB97M-V": -0.8}, "agreement": "The slab's 4 methods with dispersion agree on the sign, and span 0.24 eV, or 33% of r²SCAN+rVV10's value. RPBE, without dispersion, has the same sign as r²SCAN+rVV10.", "zero_point_term_to_add_eV": {"r²SCAN+rVV10": 0.03}}, {"quantity": "reaction energy before anything leaves", "definition": "The energy of the path's end less that of the reactants apart.", "eV": {"r²SCAN+rVV10": -2.18, "HSE06-D3(BJ)": -2.1, "rev-vdW-DF2": -1.69, "RPBE": -0.67, "ωB97M-V": -2.25}, "agreement": "The slab's 4 methods with dispersion agree on the sign, and span 0.56 eV, or 26% of r²SCAN+rVV10's value. RPBE, without dispersion, has the same sign as r²SCAN+rVV10.", "zero_point_term_to_add_eV": {"r²SCAN+rVV10": 0.05}}, {"quantity": "desorption energy of what leaves", "definition": "The energy of the products apart less that of the path's end. It includes the surface's relaxation afterwards, and no barrier to it was searched for.", "eV": {"r²SCAN+rVV10": 1.45, "HSE06-D3(BJ)": 1.42, "rev-vdW-DF2": 1.12, "RPBE": 0.33, "ωB97M-V": 1.46}, "agreement": "The slab's 4 methods with dispersion agree on the sign, and span 0.34 eV, or 23% of r²SCAN+rVV10's value. RPBE, without dispersion, has the same sign as r²SCAN+rVV10.", "zero_point_term_to_add_eV": {"r²SCAN+rVV10": -0.03}}, {"quantity": "energy of the deepest bound state that a separate search found", "definition": "From the reactants apart. The potential proposed it, and DFT relaxed it. The way into it wasn't calculated. In it the exchange is done, and the molecule that is to leave is still adsorbed. It has the bonds Sc21–Br122 2.85, Sc23–Br123 2.82, Sc25–Br124 2.88, Sc30–Br123 2.68, F111–B121 1.43, F115–B121 1.32, B121–Br122 2.09 and B121–Br124 2.07 Å.", "eV": {"r²SCAN+rVV10": -2.37, "HSE06-D3(BJ)": -2.27, "rev-vdW-DF2": -1.83, "RPBE": -0.64, "ωB97M-V": -2.42}, "agreement": "The slab's 4 methods with dispersion agree on the sign, and span 0.59 eV, or 25% of r²SCAN+rVV10's value. RPBE, without dispersion, has the same sign as r²SCAN+rVV10."}, {"quantity": "rise from that state", "definition": "The energy of the leaving gas and the surface after the step, less that state's. It is the leaving molecule's desorption (with any later settling of the surface), after the exchange, from the most strongly bound state that a separate search found. It matters only if the molecule reaches that state. The other values count from the path's own states.", "eV": {"r²SCAN+rVV10": 1.64, "HSE06-D3(BJ)": 1.59, "rev-vdW-DF2": 1.27, "RPBE": 0.31, "ωB97M-V": 1.63}, "agreement": "The slab's 4 methods with dispersion span 0.37 eV, or 23% of r²SCAN+rVV10's value."}], "rate_constants": {"about": "log₁₀ of rates in s⁻¹ over one saddle at one site, by harmonic transition-state theory. Each takes its method's energies, and r²SCAN+rVV10's quantum vibrations of the atoms that the zero-point terms cover, with those under 50 cm⁻¹ raised to that. The spread is that of the methods with dispersion. It isn't the whole error, since tunnelling, other paths, anharmonic motion and the other atoms' entropy are left out. None is given where a barrier is too low for the theory, or from a molecule that the method binds by under 3kT. They haven't been checked against measurements, and aren't rates of growth or etching.", "tables": [{"of": "From the adsorbed complex over the saddle. The molecule can desorb instead, so this doesn't rank gases by how readily they react. The products lie above this saddle, so the whole step can be far slower. That saddle is only a later part's, and an earlier one may lie higher.", "rates": [{"celsius": 150, "log10_per_second": {"r²SCAN+rVV10": 9.7, "HSE06-D3(BJ)": 8.8, "rev-vdW-DF2": 9.5, "RPBE": 9.3, "ωB97M-V": 9.3}, "spread_in_decades": 0.9}, {"celsius": 250, "log10_per_second": {"r²SCAN+rVV10": 10.3, "HSE06-D3(BJ)": 9.5, "rev-vdW-DF2": 10.1, "RPBE": 10.0, "ωB97M-V": 10.0}, "spread_in_decades": 0.8}, {"celsius": 350, "log10_per_second": {"r²SCAN+rVV10": 10.7, "HSE06-D3(BJ)": 10.1, "rev-vdW-DF2": 10.6, "RPBE": null, "ωB97M-V": 10.4}, "spread_in_decades": 0.6}]}, {"of": "Backwards from the path's end over the saddle. The molecule can desorb instead, so this doesn't rank gases by how readily they react. That saddle is only a later part's, and an earlier one may lie higher.", "rates": [{"celsius": 150, "log10_per_second": {"r²SCAN+rVV10": 2.0, "HSE06-D3(BJ)": 1.8, "rev-vdW-DF2": 3.6, "RPBE": 3.9, "ωB97M-V": 1.2}, "spread_in_decades": 2.4}, {"celsius": 250, "log10_per_second": {"r²SCAN+rVV10": 4.1, "HSE06-D3(BJ)": 4.0, "rev-vdW-DF2": 5.5, "RPBE": 5.7, "ωB97M-V": 3.5}, "spread_in_decades": 2.0}, {"celsius": 350, "log10_per_second": {"r²SCAN+rVV10": 5.6, "HSE06-D3(BJ)": 5.4, "rev-vdW-DF2": 6.7, "RPBE": 6.9, "ωB97M-V": 5.0}, "spread_in_decades": 1.7}]}]}, "notes": ["The potential also found a route to the products apart with no saddle, whose top it puts at -0.7 eV, so the gas may be able to leave without crossing this one."], "states": {"about": "All of these are r²SCAN+rVV10's, unless a key names another method. An atom's number is its place in the cell, and a bonded neighbour is any atom within about 1.3 times the sum of the covalent radii, which at a saddle can be a mere contact. Energies count from the surface before the step, with any arriving gas far away. An imaginary wavenumber is from DFT's curvature along a direction that the optimiser's model gave, so its size is a lower limit. Stiff vibrations are the harmonic ones above 1300 cm⁻¹, of the atoms around the reacting bonds alone. A slab's gap and edges are those of the whole thin slab at its k-points, surface states and underside included, so they aren't the material's own. Where a molecule has no bound empty level, its LUMO is a state of its box. The dipole is the whole cell's, and is positive where its positive end is on top. A bond is called parted once it's over a fifth longer than at first, so its atoms can still be bonded neighbours.", "in_order": [{"state": "the surface before the step", "is": "a minimum", "bonded_neighbours_Å": {"Sc23": "F70 1.92, F97 1.98, F98 1.99, F99 1.99, F92 1.99", "F115": "Sc30 1.83"}, "bader_charges_e": {"Sc23": 2.27, "F115": -0.69}, "gap_eV": {"r²SCAN+rVV10": 5.96, "HSE06-D3(BJ)": 7.66}, "band_edges_from_the_vacuum_eV": {"r²SCAN+rVV10": {"highest_filled": -10.08, "lowest_empty": -4.12}, "HSE06-D3(BJ)": {"highest_filled": -11.18, "lowest_empty": -3.52}}, "dipole_e_Å": 0.01}, {"state": "the arriving gas", "is": "a molecule of BBr₃", "lengths_Å": {"B121–Br123": 1.9}, "bonded_neighbours_Å": {"B121": "Br124 1.90, Br122 1.90, Br123 1.90", "Br123": "B121 1.90"}, "bader_charges_e": {"B121": 1.73, "Br123": -0.58}, "homo_lumo_gap_eV": {"r²SCAN+rVV10": 4.63, "HSE06-D3(BJ)": 5.41}}, {"state": "the adsorbed complex", "is": "a minimum off the path, the lowest that was found with the gas whole, which may lie at another site", "energy_eV": -1.49, "lengths_Å": {"B121–Br123": 1.94, "B121–F112": 1.43, "Br122–Sc23": 2.86}, "bonded_neighbours_Å": {"Sc23": "F70 1.97, F98 2.00, F97 2.00, F92 2.00, F99 2.05, Br122 2.86", "F112": "B121 1.43, Sc24 2.10", "B121": "F112 1.43, Br123 1.94, Br122 2.08, Br124 2.08", "Br122": "B121 2.08, Sc23 2.86", "Br123": "B121 1.94"}, "bader_charges_e": {"Sc23": 2.25, "F112": -0.86, "B121": 1.78, "Br122": -0.54, "Br123": -0.55, "sum over the atoms from the gas": 0.15}, "gap_eV": {"r²SCAN+rVV10": 3.7, "HSE06-D3(BJ)": 4.91}, "dipole_e_Å": 0.06, "other_bonds_since_the_reactants": "Sc23–Br122, Sc27–Br124 and F112–B121 formed"}, {"state": "the path's start", "is": "a minimum", "energy_eV": -1.44, "lengths_Å": {"Br123–Sc23": 4.87, "B121–F115": 1.34, "B121–Br123": 2.23}, "other_bonds_since_the_reactants": "Sc29–Br122 and Sc30–Br123 formed, and Sc30–F115 parted"}, {"state": "the saddle", "is": "a saddle", "energy_eV": -1.23, "lengths_Å": {"Br123–Sc23": 2.97, "B121–F115": 1.36, "B121–Br123": 2.48}, "angles_deg": {"B121–Br123–Sc23": 143, "Br123–B121–F115": 91}, "imaginary_wavenumber_per_cm": 99, "bonded_neighbours_Å": {"Sc23": "F70 1.95, F97 1.99, F99 1.99, F98 2.02, F92 2.06, Br123 2.97", "F115": "B121 1.36, Sc30 2.42", "B121": "F115 1.36, Br124 1.90, Br122 1.98, Br123 2.48", "Br123": "B121 2.48, Sc30 2.84, Sc23 2.97"}, "bader_charges_e": {"Sc23": 2.26, "F115": -0.88, "B121": 1.91, "Br123": -0.6}, "gap_eV": {"r²SCAN+rVV10": 4.35, "HSE06-D3(BJ)": 5.56}, "dipole_e_Å": 0.37, "other_bonds_since_the_reactants": "Sc29–Br122 and Sc30–Br123 formed, and Sc30–F115 parted"}, {"state": "the path's end", "is": "a minimum", "energy_eV": -2.18, "lengths_Å": {"Br123–Sc23": 2.79, "B121–F115": 1.35, "B121–Br123": 5.57}, "bonded_neighbours_Å": {"Sc23": "F97 1.99, F70 1.99, F99 2.00, F92 2.05, F98 2.12, Br123 2.79", "F115": "B121 1.35", "B121": "F115 1.35, F113 1.46, Br124 1.95, Br122 2.14", "Br123": "Sc30 2.68, Sc23 2.79"}, "bader_charges_e": {"Sc23": 2.25, "F115": -0.87, "B121": 2.1, "Br123": -0.66}, "gap_eV": {"r²SCAN+rVV10": 3.61, "HSE06-D3(BJ)": 4.84}, "dipole_e_Å": 0.0, "other_bonds_since_the_reactants": "Sc29–Br122, Sc30–Br123 and F113–B121 formed, and Sc30–F115 parted"}, {"state": "the surface after the step", "is": "a minimum", "lengths_Å": {"Br123–Sc23": 2.82}, "bonded_neighbours_Å": {"Sc23": "F70 1.98, F97 1.99, F99 2.00, F98 2.04, F92 2.08, Br123 2.82", "Br123": "Sc30 2.67, Sc23 2.82"}, "bader_charges_e": {"Sc23": 2.25, "Br123": -0.67}, "gap_eV": {"r²SCAN+rVV10": 4.34, "HSE06-D3(BJ)": 5.56}, "band_edges_from_the_vacuum_eV": {"r²SCAN+rVV10": {"highest_filled": -8.26, "lowest_empty": -3.92}, "HSE06-D3(BJ)": {"highest_filled": -8.85, "lowest_empty": -3.29}}, "dipole_e_Å": 0.18, "other_bonds_since_the_reactants": "Sc30–Br123 formed"}, {"state": "the leaving gas", "is": "a molecule of BBr₂F", "lengths_Å": {"B121–F115": 1.31}, "stiff_vibrations_per_cm": [1314], "bonded_neighbours_Å": {"F115": "B121 1.31", "B121": "F115 1.31, Br124 1.90, Br122 1.90"}, "bader_charges_e": {"F115": -0.84, "B121": 2.02}, "homo_lumo_gap_eV": {"r²SCAN+rVV10": 5.66, "HSE06-D3(BJ)": 6.46}}]}, "structures": {"about": "Positions in Å of the reacting groups and the atoms that hold them, with the vacuum along +z. The minima and saddles are r²SCAN+rVV10's. The slab is periodic in its plane, so two bonded atoms may be printed a cell apart.", "the path's start": "Sc23 8.89 1.28 15.91; Sc29 14.00 3.80 16.00; Sc30 12.72 -0.02 16.22; F70 8.84 1.42 13.99; F92 10.79 0.60 16.10; F97 9.55 3.10 16.33; F98 7.05 1.86 16.29; F99 8.32 -0.60 16.12; F113 5.07 2.73 18.17; F115 15.32 1.19 18.13; B121 14.51 1.61 19.10; Br122 13.91 3.57 18.74; Br123 12.67 0.39 18.84; Br124 15.08 1.38 20.94", "the saddle": "Sc23 9.02 1.24 15.90; Sc29 14.01 3.79 15.96; Sc30 12.62 0.01 16.12; F70 8.67 1.41 13.99; F92 10.84 0.51 15.27; F97 9.61 3.13 16.13; F98 7.13 1.83 16.29; F99 8.37 -0.63 16.15; F113 5.06 2.61 18.19; F115 13.72 0.63 18.19; B121 13.10 1.45 19.09; Br122 13.36 3.38 18.76; Br123 10.86 0.82 18.20; Br124 13.02 0.90 20.91", "the path's end": "Sc23 9.08 1.21 15.92; Sc29 14.09 3.79 16.02; Sc30 12.56 0.05 16.08; F70 8.61 1.42 14.00; F92 10.86 0.59 15.10; F97 9.60 3.12 16.09; F98 7.12 1.87 16.40; F99 8.30 -0.62 16.02; F113 4.56 2.57 18.15; F115 15.61 1.02 18.32; B121 16.11 2.13 18.91; Br122 14.68 3.70 18.68; Br123 10.82 0.64 18.02; Br124 16.56 1.97 20.80", "the deeper bound state": "Sc21 11.38 8.87 16.01; Sc23 9.08 1.22 15.93; Sc25 6.43 6.38 16.00; Sc30 12.56 0.01 16.10; F70 8.72 1.50 14.00; F92 10.89 0.63 15.13; F97 9.63 3.15 16.27; F98 7.18 1.86 16.31; F99 8.35 -0.61 16.05; F111 9.97 5.55 18.08; F115 9.66 6.15 20.25; B121 9.47 6.52 18.99; Br122 10.53 8.29 18.67; Br123 10.83 0.63 18.06; Br124 7.43 6.72 18.68"}, "notes_on_the_results": {"doubts": ["The bond B121–F115 is already made at the path's start, so the reagent is chemically bound there. No saddle was located for that bond's forming, and in like steps that saddle is often the higher one."]}, "run_times": ["search for a molecule's low forms with the learned potential OrbMol-v2, 2 runs (4 atoms): 11 to 13 s each on 8 vCPUs (AMD EPYC).", "search for the step's paths with the learned potential PET-MAD and D3(BJ) (124 atoms): 3,433 s on 16 vCPUs (AMD EPYC).", "r²SCAN+rVV10 relaxation, with the learned potential PET-MAD choosing the steps, 13 runs (120 to 124 atoms): 54 to 189 s each on 16 vCPUs (AMD EPYC, Intel Xeon).", "r²SCAN+rVV10 single point, with a search for lower electronic states, 16 runs (120 to 124 atoms): 88 to 277 s each on 16 vCPUs (AMD EPYC, AMD EPYC 9755, Intel Xeon, Intel Xeon 6975P-C).", "r²SCAN+rVV10 relaxation of a molecule in the DFT code, with the learned potential PET-MAD choosing the steps, 3 runs (4 atoms): 14 to 41 s each on 8 vCPUs (AMD EPYC).", "r²SCAN+rVV10 single point of a molecule in the DFT code, with a search for lower electronic states, 5 runs (4 atoms): 17 to 60 s each on 8 vCPUs (AMD EPYC, AMD EPYC 9755).", "r²SCAN+rVV10 search for saddles and their ends in the DFT code, with the learned potential PET-MAD choosing the steps, 2 runs (124 atoms): 1,524 to 1,801 s each on 16 vCPUs (Intel Xeon).", "rev-vdW-DF2 single point of a molecule in the DFT code, with a search for lower electronic states, 4 runs (4 atoms): 17 to 47 s each on 8 vCPUs (AMD EPYC, AMD EPYC 9755, Intel Xeon).", "RPBE single point of a molecule in the DFT code, with a search for lower electronic states, 4 runs (4 atoms): 7 to 20 s each on 8 vCPUs (AMD EPYC, AMD EPYC 9755).", "HSE06-D3(BJ) single point of a molecule in the DFT code, with a search for lower electronic states, 3 runs (4 atoms): 16 to 46 s each on 8 vCPUs (AMD EPYC, AMD EPYC 9755, Intel Xeon).", "ωB97M-V single point of a molecule in the DFT code, with a search for lower electronic states, 3 runs (4 atoms): 46 to 163 s each on 8 vCPUs (AMD EPYC).", "rev-vdW-DF2 single point, with a search for lower electronic states, 4 runs (120 to 124 atoms): 55 to 141 s each on 16 vCPUs (AMD EPYC, Intel Xeon).", "RPBE single point, with a search for lower electronic states, 4 runs (120 to 124 atoms): 38 to 97 s each on 16 vCPUs (AMD EPYC, Intel Xeon).", "HSE06-D3(BJ) single point, with a search for lower electronic states, 2 runs (120 atoms): 437 to 806 s each on 16 vCPUs (AMD EPYC, Intel Xeon).", "ωB97M-V single point, with a search for lower electronic states, 2 runs (120 atoms): 1,842 to 2,180 s each on 16 vCPUs (AMD EPYC, Intel Xeon).", "rev-vdW-DF2 single points on 4 structures in the DFT code, with a search for lower electronic states (124 atoms): 465 s on 16 vCPUs (Intel Xeon).", "RPBE single points on 4 structures in the DFT code, with a search for lower electronic states (124 atoms): 265 s on 16 vCPUs (AMD EPYC 9755).", "HSE06-D3(BJ) single points on 4 structures in the DFT code, with a search for lower electronic states (124 atoms): 2,353 s on 16 vCPUs (Intel Xeon 6975P-C).", "ωB97M-V single points on 4 structures in the DFT code, with a search for lower electronic states (124 atoms): 6,613 s on 16 vCPUs (AMD EPYC).", "r²SCAN+rVV10 force constants by finite differences in the DFT code, 5 runs (120 to 124 atoms): 700 to 1,294 s each on 16 vCPUs (AMD EPYC 9755, Intel Xeon, Intel Xeon 6975P-C).", "r²SCAN+rVV10 force constants by finite differences in the DFT code, 2 runs (4 atoms): 87 to 142 s each on 8 vCPUs (AMD EPYC, AMD EPYC 9755).", "search for bound states with the learned potential PET-MAD and D3(BJ) (124 atoms): 420 s on 16 vCPUs (AMD EPYC).", "HSE06-D3(BJ) single point, with a search for lower electronic states, 2 runs (120 to 124 atoms): 24 to 25 s each on one H100.", "ωB97M-V single point, with a search for lower electronic states (124 atoms): 56 s on one H100.", "ωB97M-V single point, with a search for lower electronic states (120 atoms): 54 s on one H200.", "search for low forms with the learned potential PET-MAD and D3(BJ) (120 atoms): 2,285 s on 16 vCPUs (AMD EPYC).", "r²SCAN+rVV10 relaxation of a molecule in the DFT code, with the learned potential OrbMol-v2 choosing the steps, 2 runs (4 atoms): 14 to 15 s each on 16 vCPUs (AMD EPYC).", "HSE06-D3(BJ) single point of a molecule in the DFT code, with a search for lower electronic states (4 atoms): 11 s on one H200.", "ωB97M-V single point of a molecule in the DFT code, with a search for lower electronic states (4 atoms): 12 s on one H200."]}